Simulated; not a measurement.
{"material": "amorphous Tb₀.₇La₀.₃O₁.₅ on GaN", "family": "amorphous insulators on GaN and silicon carbide", "design": {"channel": "GaN", "host": "Tb", "guest": "La", "share": 0.3, "nitrogen": 0}, "what": "one periodic stack of amorphous Tb₀.₇La₀.₃O₁.₅ and GaN(0001), with two interfaces", "formula": "Ga120La12Tb28H18N120O69", "method": "Quenched from the melt with the learned potential PET-MAD, and partly relaxed in r²SCAN (our DFT code) with the channel's inner planes held. The barriers use this stack's line-up, HSE06 edges for the channel, and dielectric-dependent PBE0 edges for the vibrating glass. The channel is two mirrored halves, whose backs are capped with hydrogen and face each other across a gap.", "check_against_measurements": {"summary": "Barriers for holes were compared with 18 photoemission values from three groups, mostly of simple oxides on GaN. A change of insulator within one group's values was 0.63 eV off, against 1.03 eV for predicting no change, but among the metal oxides alone it was hardly better than predicting no change. Barriers for electrons failed the same check (1.6 eV off, no better than no change), and oxynitrides, the interface's own dipole and the other properties are unchecked.", "properties": {"barrier for holes": {"bar": "missed, with an error in a change of 0.63 eV, where 0.5 was allowed and predicting no change gives 1.03", "least_change_taken_as_resolved": "0.65 eV"}}, "failed": {"barrier for electrons": "an error in a change of 1.63 eV, against a bar of 0.50 and 1.60 for predicting no change"}}, "known_limit": "Against 12 measured cases on GaN and SiC, ten of this method's conduction edges were within about 0.8 eV, as often high as low. MgO's was about 3 eV too low, and that of an oxide of Al and Ti 1.5 eV too high. So a change in the barrier for electrons between insulators was no better than predicting none. Where our DFT code holds a lanthanide's 4f shell in the core, it uses pslibrary's PAW files with an added f projector. That projector was set by agreement with VASP, so a repeat in VASP isn't wholly independent.", "caveats": ["The learned potential treated Tb as Y. DFT has Tb with its 4f shell in the core, so the edges leave out any 4f levels.", "By our own rule, a cell is partly crystallised if its cations' strongest Bragg peak is over half a perfect crystal's. Glassy ones have 0.15 to 0.4 of it, and some lie between.", "The hybrid's gaps of these glasses can miss those of real films by about 2 eV either way. Silica's is 9.9 eV against a measured 8.9 (Afanas'ev and Stesmans, 2000), and MgO's barriers on GaN are 2.3 eV for holes and 0.1 for electrons, against a measured 1.2 and 2.8 (Supardan and colleagues, 2019)."], "quench_ps": 13.8, "partly_crystallised": false, "strongest_bragg_peak_of_the_cations": 0.39, "barriers_ev": {"electrons": 1.417, "holes": 0.778}, "r2scan_gap_at_one_k_point_ev": 2.394, "largest_force_left_ev_angstrom": 0.656, "structure_from_learned_potential": {"lattice_angstrom": [[9.567, 5.524, 0.0], [-9.567, 5.524, 0.0], [0.0, 0.0, 48.232]], "sites_fractional": [["Ga", 0.0052, 0.5059, 0.58], ["Ga", 0.1731, 0.8383, 0.5824], ["Ga", 0.9974, 0.997, 0.5831], ["Ga", 0.1741, 0.3318, 0.5825], ["Ga", 0.336, 0.6691, 0.5748], ["Ga", 0.3314, 0.1666, 0.583], ["Ga", 0.513, 0.5101, 0.5844], ["Ga", 0.6697, 0.8382, 0.5839], ["Ga", 0.5045, 0.006, 0.5826], ["Ga", 0.669, 0.3356, 0.5746], ["Ga", 0.8398, 0.6733, 0.5819], ["Ga", 0.8435, 0.1755, 0.5824], ["N", 0.1714, 0.6717, 0.5669], ["N", 0.3392, 0.0054, 0.5685], ["N", 0.1661, 0.1651, 0.5684], ["N", 0.3408, 0.5023, 0.5696], ["N", 0.5031, 0.8379, 0.5688], ["N", 0.5008, 0.3369, 0.5695], ["N", 0.6727, 0.674, 0.5687], ["N", 0.8334, 0.0042, 0.569], ["N", 0.6734, 0.1703, 0.5681], ["N", 0.8359, 0.5032, 0.5677], ["N", 0.0066, 0.8364, 0.5681], ["N", 0.0105, 0.3398, 0.5685], ["Ga", 0.1663, 0.6681, 0.5266], ["Ga", 0.3337, 0.0006, 0.5283], ["Ga", 0.1657, 0.1654, 0.5282], ["Ga", 0.3339, 0.4982, 0.5277], ["Ga", 0.5028, 0.8358, 0.5275], ["Ga", 0.4977, 0.3334, 0.5278], ["Ga", 0.6675, 0.668, 0.5285], ["Ga", 0.8337, 0.0002, 0.5286], ["Ga", 0.6677, 0.1654, 0.5272], ["Ga", 0.8349, 0.5023, 0.5269], ["Ga", 0.0011, 0.8344, 0.5281], ["Ga", 0.0014, 0.3334, 0.5281], ["N", 0.0, 0.5, 0.5146], ["N", 0.1667, 0.8333, 0.5146], ["N", 0.0, 0.0, 0.5146], ["N", 0.1667, 0.3333, 0.5146], ["N", 0.3333, 0.6667, 0.5146], ["N", 0.3333, 0.1667, 0.5146], ["N", 0.5, 0.5, 0.5146], ["N", 0.6667, 0.8333, 0.5146], ["N", 0.5, 0.0, 0.5146], ["N", 0.6667, 0.3333, 0.5146], ["N", 0.8333, 0.6667, 0.5146], ["N", 0.8333, 0.1667, 0.5146], ["Ga", 0.0, 0.5, 0.474], ["Ga", 0.1667, 0.8333, 0.474], ["Ga", 0.0, 0.0, 0.474], ["Ga", 0.1667, 0.3333, 0.474], ["Ga", 0.3333, 0.6667, 0.474], ["Ga", 0.3333, 0.1667, 0.474], ["Ga", 0.5, 0.5, 0.474], ["Ga", 0.6667, 0.8333, 0.474], ["Ga", 0.5, 0.0, 0.474], ["Ga", 0.6667, 0.3333, 0.474], ["Ga", 0.8333, 0.6667, 0.474], ["Ga", 0.8333, 0.1667, 0.474], ["N", 0.1667, 0.6667, 0.4608], ["N", 0.3333, 1.0, 0.4608], ["N", 0.1667, 0.1667, 0.4608], ["N", 0.3333, 0.5, 0.4608], ["N", 0.5, 0.8333, 0.4608], ["N", 0.5, 0.3333, 0.4608], ["N", 0.6667, 0.6667, 0.4608], ["N", 0.8333, 1.0, 0.4608], ["N", 0.6667, 0.1667, 0.4608], ["N", 0.8333, 0.5, 0.4608], ["N", 0.0, 0.8333, 0.4608], ["N", 1.0, 0.3333, 0.4608], ["Ga", 0.1667, 0.6667, 0.4202], ["Ga", 0.3333, 1.0, 0.4202], ["Ga", 0.1667, 0.1667, 0.4202], ["Ga", 0.3333, 0.5, 0.4202], ["Ga", 0.5, 0.8333, 0.4202], ["Ga", 0.5, 0.3333, 0.4202], ["Ga", 0.6667, 0.6667, 0.4202], ["Ga", 0.8333, 1.0, 0.4202], ["Ga", 0.6667, 0.1667, 0.4202], ["Ga", 0.8333, 0.5, 0.4202], ["Ga", 0.0, 0.8333, 0.4202], ["Ga", 1.0, 0.3333, 0.4202], ["N", 0.0, 0.5, 0.4069], ["N", 0.1667, 0.8333, 0.4069], ["N", 0.0, 0.0, 0.4069], ["N", 0.1667, 0.3333, 0.4069], ["N", 0.3333, 0.6667, 0.4069], ["N", 0.3333, 0.1667, 0.4069], ["N", 0.5, 0.5, 0.4069], ["N", 0.6667, 0.8333, 0.4069], ["N", 0.5, 0.0, 0.4069], ["N", 0.6667, 0.3333, 0.4069], ["N", 0.8333, 0.6667, 0.4069], ["N", 0.8333, 0.1667, 0.4069], ["Ga", 0.0, 0.5, 0.3663], ["Ga", 0.1667, 0.8333, 0.3663], ["Ga", 0.0, 0.0, 0.3663], ["Ga", 0.1667, 0.3333, 0.3663], ["Ga", 0.3333, 0.6667, 0.3663], ["Ga", 0.3333, 0.1667, 0.3663], ["Ga", 0.5, 0.5, 0.3663], ["Ga", 0.6667, 0.8333, 0.3663], ["Ga", 0.5, 0.0, 0.3663], ["Ga", 0.6667, 0.3333, 0.3663], ["Ga", 0.8333, 0.6667, 0.3663], ["Ga", 0.8333, 0.1667, 0.3663], ["N", 0.1667, 0.6667, 0.3531], ["N", 0.3333, 1.0, 0.3531], ["N", 0.1667, 0.1667, 0.3531], ["N", 0.3333, 0.5, 0.3531], ["N", 0.5, 0.8333, 0.3531], ["N", 0.5, 0.3333, 0.3531], ["N", 0.6667, 0.6667, 0.3531], ["N", 0.8333, 1.0, 0.3531], ["N", 0.6667, 0.1667, 0.3531], ["N", 0.8333, 0.5, 0.3531], ["N", 0.0, 0.8333, 0.3531], ["N", 1.0, 0.3333, 0.3531], ["H", 0.3333, 1.0, 0.3319], ["H", 0.1667, 0.1667, 0.3319], ["H", 0.3333, 0.5, 0.3319], ["H", 0.5, 0.8333, 0.3319], ["H", 0.6667, 0.6667, 0.3319], ["H", 0.6667, 0.1667, 0.3319], ["H", 0.8333, 0.5, 0.3319], ["H", 0.0, 0.8333, 0.3319], ["H", 1.0, 0.3333, 0.3319], ["Ga", 0.9937, 0.4981, 0.9996], ["Ga", 0.1665, 0.8336, 0.0073], ["Ga", 0.0038, 0.005, 0.002], ["Ga", 0.1683, 0.3343, 0.9996], ["Ga", 0.3348, 0.6716, 0.0007], ["Ga", 0.3292, 0.1658, 0.9984], ["Ga", 0.4996, 0.4998, 0.007], ["Ga", 0.6579, 0.8305, 0.0017], ["Ga", 0.5022, 0.0021, 0.9988], ["Ga", 0.6681, 0.3361, 0.9982], ["Ga", 0.8329, 0.6679, 0.9984], ["Ga", 0.8317, 0.1598, 0.9944], ["N", 0.1627, 0.6638, 0.0138], ["N", 0.334, 0.0019, 0.0132], ["N", 0.1697, 0.1712, 0.0143], ["N", 0.3339, 0.5035, 0.0139], ["N", 0.4964, 0.8364, 0.0148], ["N", 0.4984, 0.3309, 0.0129], ["N", 0.6678, 0.6663, 0.014], ["N", 0.8305, 0.9976, 0.013], ["N", 0.6705, 0.1698, 0.0114], ["N", 0.8312, 0.5027, 0.0131], ["N", 0.9984, 0.8326, 0.0139], ["N", 0.9969, 0.3306, 0.0113], ["Ga", 0.1657, 0.6643, 0.0546], ["Ga", 0.3358, 0.0021, 0.0542], ["Ga", 0.1677, 0.1678, 0.0541], ["Ga", 0.3317, 0.5, 0.0547], ["Ga", 0.4996, 0.8343, 0.0544], ["Ga", 0.5003, 0.3312, 0.0541], ["Ga", 0.6686, 0.6682, 0.0547], ["Ga", 0.8328, 0.0012, 0.0534], ["Ga", 0.6687, 0.1674, 0.0524], ["Ga", 0.8329, 0.5002, 0.0534], ["Ga", 0.9981, 0.8329, 0.0547], ["Ga", 0.9983, 0.3315, 0.0525], ["N", 0.0, 0.5, 0.0671], ["N", 0.1667, 0.8333, 0.0671], ["N", 0.0, 0.0, 0.0671], ["N", 0.1667, 0.3333, 0.0671], ["N", 0.3333, 0.6667, 0.0671], ["N", 0.3333, 0.1667, 0.0671], ["N", 0.5, 0.5, 0.0671], ["N", 0.6667, 0.8333, 0.0671], ["N", 0.5, 0.0, 0.0671], ["N", 0.6667, 0.3333, 0.0671], ["N", 0.8333, 0.6667, 0.0671], ["N", 0.8333, 0.1667, 0.0671], ["Ga", 0.0, 0.5, 0.1077], ["Ga", 0.1667, 0.8333, 0.1077], ["Ga", 0.0, 0.0, 0.1077], ["Ga", 0.1667, 0.3333, 0.1077], ["Ga", 0.3333, 0.6667, 0.1077], ["Ga", 0.3333, 0.1667, 0.1077], ["Ga", 0.5, 0.5, 0.1077], ["Ga", 0.6667, 0.8333, 0.1077], ["Ga", 0.5, 0.0, 0.1077], ["Ga", 0.6667, 0.3333, 0.1077], ["Ga", 0.8333, 0.6667, 0.1077], ["Ga", 0.8333, 0.1667, 0.1077], ["N", 0.1667, 0.6667, 0.121], ["N", 0.3333, 1.0, 0.121], ["N", 0.1667, 0.1667, 0.121], ["N", 0.3333, 0.5, 0.121], ["N", 0.5, 0.8333, 0.121], ["N", 0.5, 0.3333, 0.121], ["N", 0.6667, 0.6667, 0.121], ["N", 0.8333, 1.0, 0.121], ["N", 0.6667, 0.1667, 0.121], ["N", 0.8333, 0.5, 0.121], ["N", 0.0, 0.8333, 0.121], ["N", 1.0, 0.3333, 0.121], ["Ga", 0.1667, 0.6667, 0.1615], ["Ga", 0.3333, 1.0, 0.1615], ["Ga", 0.1667, 0.1667, 0.1615], ["Ga", 0.3333, 0.5, 0.1615], ["Ga", 0.5, 0.8333, 0.1615], ["Ga", 0.5, 0.3333, 0.1615], ["Ga", 0.6667, 0.6667, 0.1615], ["Ga", 0.8333, 1.0, 0.1615], ["Ga", 0.6667, 0.1667, 0.1615], ["Ga", 0.8333, 0.5, 0.1615], ["Ga", 0.0, 0.8333, 0.1615], ["Ga", 1.0, 0.3333, 0.1615], ["N", 0.0, 0.5, 0.1748], ["N", 0.1667, 0.8333, 0.1748], ["N", 0.0, 0.0, 0.1748], ["N", 0.1667, 0.3333, 0.1748], ["N", 0.3333, 0.6667, 0.1748], ["N", 0.3333, 0.1667, 0.1748], ["N", 0.5, 0.5, 0.1748], ["N", 0.6667, 0.8333, 0.1748], ["N", 0.5, 0.0, 0.1748], ["N", 0.6667, 0.3333, 0.1748], ["N", 0.8333, 0.6667, 0.1748], ["N", 0.8333, 0.1667, 0.1748], ["Ga", 0.0, 0.5, 0.2154], ["Ga", 0.1667, 0.8333, 0.2154], ["Ga", 0.0, 0.0, 0.2154], ["Ga", 0.1667, 0.3333, 0.2154], ["Ga", 0.3333, 0.6667, 0.2154], ["Ga", 0.3333, 0.1667, 0.2154], ["Ga", 0.5, 0.5, 0.2154], ["Ga", 0.6667, 0.8333, 0.2154], ["Ga", 0.5, 0.0, 0.2154], ["Ga", 0.6667, 0.3333, 0.2154], ["Ga", 0.8333, 0.6667, 0.2154], ["Ga", 0.8333, 0.1667, 0.2154], ["N", 0.1667, 0.6667, 0.2287], ["N", 0.3333, 1.0, 0.2287], ["N", 0.1667, 0.1667, 0.2287], ["N", 0.3333, 0.5, 0.2287], ["N", 0.5, 0.8333, 0.2287], ["N", 0.5, 0.3333, 0.2287], ["N", 0.6667, 0.6667, 0.2287], ["N", 0.8333, 1.0, 0.2287], ["N", 0.6667, 0.1667, 0.2287], ["N", 0.8333, 0.5, 0.2287], ["N", 0.0, 0.8333, 0.2287], ["N", 1.0, 0.3333, 0.2287], ["H", 0.3333, 1.0, 0.2498], ["H", 0.1667, 0.1667, 0.2498], ["H", 0.3333, 0.5, 0.2498], ["H", 0.5, 0.8333, 0.2498], ["H", 0.6667, 0.6667, 0.2498], ["H", 0.6667, 0.1667, 0.2498], ["H", 0.8333, 0.5, 0.2498], ["H", 0.0, 0.8333, 0.2498], ["H", 1.0, 0.3333, 0.2498], ["O", 0.9905, 0.5742, 0.897], ["O", 0.8475, 0.4228, 0.7787], ["Tb", 0.0479, 0.3862, 0.6409], ["O", 0.512, 0.8656, 0.796], ["Tb", 0.8762, 0.2397, 0.7686], ["O", 0.3501, 0.0296, 0.7339], ["O", 0.3273, 0.1614, 0.961], ["O", 0.1786, 0.6362, 0.8465], ["O", 0.5544, 0.6092, 0.6784], ["O", 0.8104, 0.8046, 0.7863], ["O", 0.7244, 0.6081, 0.8889], ["Tb", 0.6188, 0.3148, 0.7715], ["O", 0.8045, 0.597, 0.6753], ["O", 0.8033, 0.0859, 0.8051], ["Tb", 0.0179, 0.516, 0.8133], ["Tb", 0.99, 0.1976, 0.8329], ["O", 0.8649, 0.2119, 0.6199], ["Tb", 0.8098, 0.4827, 0.8677], ["O", 0.3143, 0.1625, 0.6207], ["Tb", 0.6421, 0.6077, 0.8149], ["O", 0.9737, 0.9804, 0.6204], ["O", 0.28, 0.5415, 0.6634], ["La", 0.2548, 0.4755, 0.764], ["O", 0.8743, 0.049, 0.7514], ["O", 0.3765, 0.2713, 0.9048], ["O", 0.1315, 0.8761, 0.6728], ["La", 0.3506, 0.0101, 0.6487], ["O", 0.2354, 0.3782, 0.8536], ["O", 0.58, 0.7541, 0.7344], ["La", 0.8142, 0.159, 0.9098], ["O", 0.5367, 0.4176, 0.8414], ["La", 0.3563, 0.9488, 0.7805], ["Tb", 0.7879, 0.8415, 0.8787], ["La", 0.2576, 0.8224, 0.8798], ["O", 0.9298, 0.3682, 0.8496], ["O", 0.7263, 0.321, 0.9034], ["Tb", 0.1514, 0.459, 0.7012], ["Tb", 0.8264, 0.4506, 0.7], ["O", 0.5015, 0.0013, 0.9613], ["Tb", 0.1206, 0.4682, 0.8761], ["O", 0.0101, 0.5076, 0.6757], ["Tb", 0.1584, 0.5048, 0.9405], ["O", 0.1123, 0.1117, 0.8159], ["O", 0.8884, 0.6291, 0.731], ["Tb", 0.3292, 0.2863, 0.8131], ["O", 0.6255, 0.8005, 0.9649], ["O", 0.4399, 0.1709, 0.7973], ["O", 0.5278, 0.0303, 0.6199], ["La", 0.4582, 0.4626, 0.8806], ["O", 0.0217, 0.5317, 0.617], ["O", 0.0525, 0.315, 0.9105], ["O", 0.0325, 0.3283, 0.7355], ["Tb", 0.637, 0.9733, 0.8358], ["Tb", 0.8904, 0.6621, 0.7757], ["La", 0.1574, 0.1701, 0.9309], ["O", 0.3449, 0.4433, 0.72], ["O", 0.6503, 0.5246, 0.7728], ["Tb", 0.4831, 0.8283, 0.9354], ["O", 0.8315, 0.1293, 0.9565], ["O", 0.0201, 0.0107, 0.9648], ["O", 0.6794, 0.8811, 0.9107], ["Tb", 0.0514, 0.0329, 0.7722], ["O", 0.5898, 0.3303, 0.7241], ["O", 0.6695, 0.3582, 0.9606], ["Tb", 0.7261, 0.7216, 0.6476], ["O", 0.2553, 0.2512, 0.7678], ["Tb", 0.568, 0.1167, 0.7154], ["O", 0.1896, 0.3259, 0.6212], ["Tb", 0.9247, 0.0965, 0.7074], ["O", 0.4168, 0.8905, 0.8458], ["O", 0.8522, 0.6759, 0.6192], ["O", 0.2193, 0.6498, 0.7897], ["Tb", 0.8264, 0.874, 0.9449], ["La", 0.7062, 0.0386, 0.6489], ["Tb", 0.3095, 0.2208, 0.722], ["O", 0.4143, 0.525, 0.8022], ["O", 0.3194, 0.6766, 0.9635], ["La", 0.4484, 0.739, 0.6939], ["O", 0.6363, 0.1212, 0.758], ["La", 0.5003, 0.1765, 0.9312], ["O", 0.5395, 0.5295, 0.6217], ["Tb", 0.3682, 0.6839, 0.8228], ["O", 0.4331, 0.9602, 0.9066], ["O", 0.9882, 0.5099, 0.9613], ["Tb", 0.6841, 0.8902, 0.7699], ["Tb", 0.3904, 0.4296, 0.6539], ["O", 0.8597, 0.5954, 0.8242], ["O", 0.9627, 0.9597, 0.907], ["O", 0.2951, 0.6381, 0.904], ["Tb", 0.0099, 0.6798, 0.6461], ["O", 0.8215, 0.0539, 0.8637], ["O", 0.2448, 0.6726, 0.7193], ["Tb", 0.1259, 0.1206, 0.6471], ["O", 0.8345, 0.6857, 0.9603], ["O", 0.3274, 0.2193, 0.6758], ["La", 0.6352, 0.5859, 0.7216], ["O", 0.7722, 0.2149, 0.6953], ["O", 0.1019, 0.8603, 0.7703], ["La", 0.1269, 0.8282, 0.7183], ["O", 0.1926, 0.8334, 0.6198], ["O", 0.0917, 0.0466, 0.7232], ["O", 0.0578, 0.3495, 0.7971], ["O", 0.1934, 0.3536, 0.9621], ["O", 0.7885, 0.9245, 0.6785], ["O", 0.6567, 0.8417, 0.6216], ["Tb", 0.835, 0.5202, 0.9341], ["O", 0.6125, 0.759, 0.8427], ["O", 0.0601, 0.2442, 0.6748], ["O", 0.4953, 0.9634, 0.6809]]}, "structure_after_r2scan": {"lattice_angstrom": [[9.567, 5.524, 0.0], [-9.567, 5.524, 0.0], [0.0, 0.0, 48.232]], "sites_fractional": [["Ga", 0.005, 0.5035, 0.5803], ["Ga", 0.1718, 0.8369, 0.5826], ["Ga", 0.0037, 0.0017, 0.5832], ["Ga", 0.1742, 0.3336, 0.5812], ["Ga", 0.3363, 0.6693, 0.5751], ["Ga", 0.3337, 0.1703, 0.5837], ["Ga", 0.5111, 0.5081, 0.5836], ["Ga", 0.6704, 0.8371, 0.5835], ["Ga", 0.5041, 0.006, 0.5825], ["Ga", 0.6694, 0.3361, 0.5751], ["Ga", 0.8407, 0.6735, 0.5815], ["Ga", 0.8415, 0.1728, 0.5821], ["N", 0.1707, 0.6706, 0.5671], ["N", 0.3381, 0.0054, 0.5689], ["N", 0.1694, 0.1672, 0.5679], ["N", 0.3422, 0.5043, 0.5684], ["N", 0.5038, 0.8383, 0.5687], ["N", 0.5022, 0.3375, 0.5687], ["N", 0.6731, 0.6733, 0.5685], ["N", 0.8356, 0.0032, 0.5691], ["N", 0.6727, 0.1703, 0.568], ["N", 0.8369, 0.5032, 0.5677], ["N", 0.0069, 0.8371, 0.5681], ["N", 0.0078, 0.3375, 0.568], ["Ga", 0.1662, 0.668, 0.527], ["Ga", 0.3334, 0.0009, 0.5288], ["Ga", 0.1663, 0.1655, 0.5282], ["Ga", 0.3344, 0.4989, 0.5276], ["Ga", 0.5026, 0.8357, 0.5277], ["Ga", 0.4978, 0.3332, 0.5278], ["Ga", 0.6676, 0.6679, 0.5285], ["Ga", 0.8341, 0.0001, 0.5288], ["Ga", 0.6677, 0.1656, 0.5274], ["Ga", 0.8349, 0.5021, 0.5271], ["Ga", 0.0014, 0.8348, 0.5283], ["Ga", 0.001, 0.3332, 0.528], ["N", 0.0, 0.5, 0.5146], ["N", 0.1667, 0.8333, 0.5146], ["N", 0.0, 0.0, 0.5146], ["N", 0.1667, 0.3333, 0.5146], ["N", 0.3333, 0.6667, 0.5146], ["N", 0.3333, 0.1667, 0.5146], ["N", 0.5, 0.5, 0.5146], ["N", 0.6667, 0.8333, 0.5146], ["N", 0.5, 0.0, 0.5146], ["N", 0.6667, 0.3333, 0.5146], ["N", 0.8333, 0.6667, 0.5146], ["N", 0.8333, 0.1667, 0.5146], ["Ga", 0.0, 0.5, 0.474], ["Ga", 0.1667, 0.8333, 0.474], ["Ga", 0.0, 0.0, 0.474], ["Ga", 0.1667, 0.3333, 0.474], ["Ga", 0.3333, 0.6667, 0.474], ["Ga", 0.3333, 0.1667, 0.474], ["Ga", 0.5, 0.5, 0.474], ["Ga", 0.6667, 0.8333, 0.474], ["Ga", 0.5, 0.0, 0.474], ["Ga", 0.6667, 0.3333, 0.474], ["Ga", 0.8333, 0.6667, 0.474], ["Ga", 0.8333, 0.1667, 0.474], ["N", 0.1667, 0.6667, 0.4608], ["N", 0.3333, 1.0, 0.4608], ["N", 0.1667, 0.1667, 0.4608], ["N", 0.3333, 0.5, 0.4608], ["N", 0.5, 0.8333, 0.4608], ["N", 0.5, 0.3333, 0.4608], ["N", 0.6667, 0.6667, 0.4608], ["N", 0.8333, 1.0, 0.4608], ["N", 0.6667, 0.1667, 0.4608], ["N", 0.8333, 0.5, 0.4608], ["N", 0.0, 0.8333, 0.4608], ["N", 1.0, 0.3333, 0.4608], ["Ga", 0.1667, 0.6667, 0.4202], ["Ga", 0.3333, 1.0, 0.4202], ["Ga", 0.1667, 0.1667, 0.4202], ["Ga", 0.3333, 0.5, 0.4202], ["Ga", 0.5, 0.8333, 0.4202], ["Ga", 0.5, 0.3333, 0.4202], ["Ga", 0.6667, 0.6667, 0.4202], ["Ga", 0.8333, 1.0, 0.4202], ["Ga", 0.6667, 0.1667, 0.4202], ["Ga", 0.8333, 0.5, 0.4202], ["Ga", 0.0, 0.8333, 0.4202], ["Ga", 1.0, 0.3333, 0.4202], ["N", 0.0, 0.5, 0.4069], ["N", 0.1667, 0.8333, 0.4069], ["N", 0.0, 0.0, 0.4069], ["N", 0.1667, 0.3333, 0.4069], ["N", 0.3333, 0.6667, 0.4069], ["N", 0.3333, 0.1667, 0.4069], ["N", 0.5, 0.5, 0.4069], ["N", 0.6667, 0.8333, 0.4069], ["N", 0.5, 0.0, 0.4069], ["N", 0.6667, 0.3333, 0.4069], ["N", 0.8333, 0.6667, 0.4069], ["N", 0.8333, 0.1667, 0.4069], ["Ga", 0.0, 0.5, 0.3663], ["Ga", 0.1667, 0.8333, 0.3663], ["Ga", 0.0, 0.0, 0.3663], ["Ga", 0.1667, 0.3333, 0.3663], ["Ga", 0.3333, 0.6667, 0.3663], ["Ga", 0.3333, 0.1667, 0.3663], ["Ga", 0.5, 0.5, 0.3663], ["Ga", 0.6667, 0.8333, 0.3663], ["Ga", 0.5, 0.0, 0.3663], ["Ga", 0.6667, 0.3333, 0.3663], ["Ga", 0.8333, 0.6667, 0.3663], ["Ga", 0.8333, 0.1667, 0.3663], ["N", 0.1667, 0.6667, 0.3531], ["N", 0.3333, 1.0, 0.3531], ["N", 0.1667, 0.1667, 0.3531], ["N", 0.3333, 0.5, 0.3531], ["N", 0.5, 0.8333, 0.3531], ["N", 0.5, 0.3333, 0.3531], ["N", 0.6667, 0.6667, 0.3531], ["N", 0.8333, 1.0, 0.3531], ["N", 0.6667, 0.1667, 0.3531], ["N", 0.8333, 0.5, 0.3531], ["N", 0.0, 0.8333, 0.3531], ["N", 1.0, 0.3333, 0.3531], ["H", 0.3333, 1.0, 0.3319], ["H", 0.1667, 0.1667, 0.3319], ["H", 0.3333, 0.5, 0.3319], ["H", 0.5, 0.8333, 0.3319], ["H", 0.6667, 0.6667, 0.3319], ["H", 0.6667, 0.1667, 0.3319], ["H", 0.8333, 0.5, 0.3319], ["H", 0.0, 0.8333, 0.3319], ["H", 1.0, 0.3333, 0.3319], ["Ga", 0.9914, 0.4952, 0.9997], ["Ga", 0.165, 0.832, 0.0068], ["Ga", 0.9971, 0.0002, 0.0012], ["Ga", 0.1654, 0.3302, 0.9997], ["Ga", 0.332, 0.6676, 0.0006], ["Ga", 0.3251, 0.1612, 0.9983], ["Ga", 0.4978, 0.4982, 0.0066], ["Ga", 0.6579, 0.8297, 0.0012], ["Ga", 0.4998, 0.9983, 0.9985], ["Ga", 0.663, 0.3305, 0.9981], ["Ga", 0.8303, 0.6615, 0.9993], ["Ga", 0.8291, 0.1605, 0.9949], ["N", 0.1609, 0.6621, 0.0137], ["N", 0.3327, 0.9994, 0.0134], ["N", 0.1645, 0.1653, 0.014], ["N", 0.3313, 0.4998, 0.0139], ["N", 0.4944, 0.8324, 0.0145], ["N", 0.4943, 0.3282, 0.0128], ["N", 0.6663, 0.6645, 0.0141], ["N", 0.8277, 0.9972, 0.0132], ["N", 0.6665, 0.166, 0.0119], ["N", 0.8276, 0.4964, 0.0134], ["N", 0.9962, 0.8297, 0.0137], ["N", 0.9961, 0.3293, 0.0118], ["Ga", 0.1656, 0.6644, 0.0544], ["Ga", 0.3356, 0.0018, 0.0541], ["Ga", 0.1669, 0.1669, 0.0538], ["Ga", 0.3315, 0.4997, 0.0545], ["Ga", 0.4995, 0.8341, 0.054], ["Ga", 0.4998, 0.3309, 0.0538], ["Ga", 0.6682, 0.668, 0.0545], ["Ga", 0.8324, 0.0012, 0.0532], ["Ga", 0.6679, 0.1666, 0.0524], ["Ga", 0.8323, 0.4991, 0.0535], ["Ga", 0.998, 0.833, 0.0544], ["Ga", 0.9982, 0.3314, 0.0526], ["N", 0.0, 0.5, 0.0671], ["N", 0.1667, 0.8333, 0.0671], ["N", 0.0, 0.0, 0.0671], ["N", 0.1667, 0.3333, 0.0671], ["N", 0.3333, 0.6667, 0.0671], ["N", 0.3333, 0.1667, 0.0671], ["N", 0.5, 0.5, 0.0671], ["N", 0.6667, 0.8333, 0.0671], ["N", 0.5, 0.0, 0.0671], ["N", 0.6667, 0.3333, 0.0671], ["N", 0.8333, 0.6667, 0.0671], ["N", 0.8333, 0.1667, 0.0671], ["Ga", 0.0, 0.5, 0.1077], ["Ga", 0.1667, 0.8333, 0.1077], ["Ga", 0.0, 0.0, 0.1077], ["Ga", 0.1667, 0.3333, 0.1077], ["Ga", 0.3333, 0.6667, 0.1077], ["Ga", 0.3333, 0.1667, 0.1077], ["Ga", 0.5, 0.5, 0.1077], ["Ga", 0.6667, 0.8333, 0.1077], ["Ga", 0.5, 0.0, 0.1077], ["Ga", 0.6667, 0.3333, 0.1077], ["Ga", 0.8333, 0.6667, 0.1077], ["Ga", 0.8333, 0.1667, 0.1077], ["N", 0.1667, 0.6667, 0.121], ["N", 0.3333, 1.0, 0.121], ["N", 0.1667, 0.1667, 0.121], ["N", 0.3333, 0.5, 0.121], ["N", 0.5, 0.8333, 0.121], ["N", 0.5, 0.3333, 0.121], ["N", 0.6667, 0.6667, 0.121], ["N", 0.8333, 1.0, 0.121], ["N", 0.6667, 0.1667, 0.121], ["N", 0.8333, 0.5, 0.121], ["N", 0.0, 0.8333, 0.121], ["N", 1.0, 0.3333, 0.121], ["Ga", 0.1667, 0.6667, 0.1615], ["Ga", 0.3333, 1.0, 0.1615], ["Ga", 0.1667, 0.1667, 0.1615], ["Ga", 0.3333, 0.5, 0.1615], ["Ga", 0.5, 0.8333, 0.1615], ["Ga", 0.5, 0.3333, 0.1615], ["Ga", 0.6667, 0.6667, 0.1615], ["Ga", 0.8333, 1.0, 0.1615], ["Ga", 0.6667, 0.1667, 0.1615], ["Ga", 0.8333, 0.5, 0.1615], ["Ga", 0.0, 0.8333, 0.1615], ["Ga", 1.0, 0.3333, 0.1615], ["N", 0.0, 0.5, 0.1748], ["N", 0.1667, 0.8333, 0.1748], ["N", 0.0, 0.0, 0.1748], ["N", 0.1667, 0.3333, 0.1748], ["N", 0.3333, 0.6667, 0.1748], ["N", 0.3333, 0.1667, 0.1748], ["N", 0.5, 0.5, 0.1748], ["N", 0.6667, 0.8333, 0.1748], ["N", 0.5, 0.0, 0.1748], ["N", 0.6667, 0.3333, 0.1748], ["N", 0.8333, 0.6667, 0.1748], ["N", 0.8333, 0.1667, 0.1748], ["Ga", 0.0, 0.5, 0.2154], ["Ga", 0.1667, 0.8333, 0.2154], ["Ga", 0.0, 0.0, 0.2154], ["Ga", 0.1667, 0.3333, 0.2154], ["Ga", 0.3333, 0.6667, 0.2154], ["Ga", 0.3333, 0.1667, 0.2154], ["Ga", 0.5, 0.5, 0.2154], ["Ga", 0.6667, 0.8333, 0.2154], ["Ga", 0.5, 0.0, 0.2154], ["Ga", 0.6667, 0.3333, 0.2154], ["Ga", 0.8333, 0.6667, 0.2154], ["Ga", 0.8333, 0.1667, 0.2154], ["N", 0.1667, 0.6667, 0.2287], ["N", 0.3333, 1.0, 0.2287], ["N", 0.1667, 0.1667, 0.2287], ["N", 0.3333, 0.5, 0.2287], ["N", 0.5, 0.8333, 0.2287], ["N", 0.5, 0.3333, 0.2287], ["N", 0.6667, 0.6667, 0.2287], ["N", 0.8333, 1.0, 0.2287], ["N", 0.6667, 0.1667, 0.2287], ["N", 0.8333, 0.5, 0.2287], ["N", 0.0, 0.8333, 0.2287], ["N", 1.0, 0.3333, 0.2287], ["H", 0.3333, 1.0, 0.2498], ["H", 0.1667, 0.1667, 0.2498], ["H", 0.3333, 0.5, 0.2498], ["H", 0.5, 0.8333, 0.2498], ["H", 0.6667, 0.6667, 0.2498], ["H", 0.6667, 0.1667, 0.2498], ["H", 0.8333, 0.5, 0.2498], ["H", 0.0, 0.8333, 0.2498], ["H", 1.0, 0.3333, 0.2498], ["O", 0.9756, 0.5511, 0.8972], ["O", 0.8267, 0.4041, 0.7791], ["Tb", 0.042, 0.3674, 0.6411], ["O", 0.4965, 0.8414, 0.7964], ["Tb", 0.8591, 0.222, 0.77], ["O", 0.3347, 0.0119, 0.7351], ["O", 0.3095, 0.1405, 0.9612], ["O", 0.1612, 0.6203, 0.847], ["O", 0.5378, 0.5863, 0.6775], ["O", 0.7918, 0.7835, 0.7862], ["O", 0.719, 0.5968, 0.8925], ["Tb", 0.5978, 0.292, 0.7712], ["O", 0.7898, 0.5714, 0.6736], ["O", 0.7877, 0.0684, 0.806], ["Tb", 0.0004, 0.5017, 0.8138], ["Tb", 0.9738, 0.1801, 0.8339], ["O", 0.8525, 0.1993, 0.6198], ["Tb", 0.7838, 0.4608, 0.8676], ["O", 0.3375, 0.1827, 0.6212], ["Tb", 0.6281, 0.5905, 0.8149], ["O", 0.9985, 0.9939, 0.6202], ["O", 0.2674, 0.5182, 0.6639], ["La", 0.2383, 0.4532, 0.7653], ["O", 0.8641, 0.034, 0.7531], ["O", 0.3616, 0.2606, 0.9058], ["O", 0.1118, 0.8646, 0.6727], ["La", 0.3438, 0.0097, 0.6471], ["O", 0.2261, 0.3689, 0.8536], ["O", 0.5764, 0.7496, 0.7311], ["La", 0.7985, 0.1397, 0.911], ["O", 0.534, 0.4063, 0.8439], ["La", 0.3401, 0.9244, 0.7825], ["Tb", 0.7791, 0.8265, 0.8777], ["La", 0.2456, 0.8041, 0.8799], ["O", 0.9112, 0.3523, 0.8497], ["O", 0.7081, 0.2999, 0.9036], ["Tb", 0.1408, 0.4429, 0.7018], ["Tb", 0.8135, 0.4331, 0.7003], ["O", 0.4916, 0.9883, 0.9612], ["Tb", 0.1007, 0.4503, 0.8766], ["O", 0.9977, 0.4887, 0.6762], ["Tb", 0.1472, 0.4893, 0.9405], ["O", 0.0965, 0.0918, 0.8171], ["O", 0.8776, 0.611, 0.7302], ["Tb", 0.3144, 0.2661, 0.8145], ["O", 0.6257, 0.7957, 0.9646], ["O", 0.4239, 0.1503, 0.7987], ["O", 0.5252, 0.0272, 0.6198], ["La", 0.4422, 0.4524, 0.8815], ["O", 0.0172, 0.5185, 0.6173], ["O", 0.0396, 0.2948, 0.9108], ["O", 0.0167, 0.3115, 0.7364], ["Tb", 0.6191, 0.9541, 0.8362], ["Tb", 0.8721, 0.6408, 0.7749], ["La", 0.142, 0.1539, 0.9307], ["O", 0.3374, 0.429, 0.722], ["O", 0.6301, 0.5038, 0.7721], ["Tb", 0.4744, 0.8145, 0.935], ["O", 0.8243, 0.1427, 0.9573], ["O", 0.994, 0.9923, 0.964], ["O", 0.6688, 0.8598, 0.9102], ["Tb", 0.0385, 0.0144, 0.7728], ["O", 0.574, 0.3062, 0.7238], ["O", 0.6532, 0.3406, 0.9607], ["Tb", 0.7089, 0.694, 0.6469], ["O", 0.2402, 0.231, 0.7691], ["Tb", 0.55, 0.0928, 0.7157], ["O", 0.1977, 0.3451, 0.6185], ["Tb", 0.9056, 0.093, 0.7093], ["O", 0.3951, 0.8744, 0.8441], ["O", 0.8508, 0.6701, 0.6187], ["O", 0.205, 0.6329, 0.7902], ["Tb", 0.815, 0.8364, 0.9424], ["La", 0.6993, 0.0261, 0.6488], ["Tb", 0.2954, 0.2007, 0.7227], ["O", 0.3985, 0.5021, 0.803], ["O", 0.3128, 0.6615, 0.9634], ["La", 0.4296, 0.718, 0.6912], ["O", 0.6199, 0.0964, 0.7582], ["La", 0.4851, 0.1614, 0.9308], ["O", 0.5341, 0.518, 0.6209], ["Tb", 0.3508, 0.6605, 0.8238], ["O", 0.4266, 0.9473, 0.9062], ["O", 0.9823, 0.5025, 0.9617], ["Tb", 0.6677, 0.8718, 0.7691], ["Tb", 0.3657, 0.3893, 0.6499], ["O", 0.8395, 0.5775, 0.8246], ["O", 0.9563, 0.9434, 0.906], ["O", 0.2851, 0.6219, 0.9037], ["Tb", 0.0013, 0.6628, 0.6464], ["O", 0.8061, 0.0362, 0.8641], ["O", 0.2338, 0.6626, 0.7179], ["Tb", 0.0705, 0.0447, 0.6605], ["O", 0.8258, 0.6625, 0.9613], ["O", 0.3036, 0.1874, 0.6767], ["La", 0.6068, 0.5607, 0.721], ["O", 0.7603, 0.1874, 0.6964], ["O", 0.0862, 0.8394, 0.77], ["La", 0.1171, 0.8101, 0.719], ["O", 0.187, 0.8241, 0.6198], ["O", 0.0768, 0.0328, 0.7223], ["O", 0.0414, 0.3334, 0.7982], ["O", 0.1875, 0.3421, 0.9623], ["O", 0.8283, 0.9324, 0.6743], ["O", 0.6546, 0.833, 0.6213], ["Tb", 0.8216, 0.4992, 0.9336], ["O", 0.5953, 0.7399, 0.8434], ["O", 0.0533, 0.2318, 0.6768], ["O", 0.4837, 0.9479, 0.679]]}, "definitions": "The barrier for holes is the channel's valence edge less the insulator's, and that for electrons is the insulator's conduction edge less the channel's. By our own rule, the glass's valence edge passes over one filled level for every 20 anions, which in oxides usually puts it 0.2 to 0.7 eV under the highest, and with nitrogen can put it further. Its conduction edge passes over up to as many empty levels that are spread over fewer than ten atoms.", "run_times": ["r²SCAN and HSE06 on the channel's crystal in our DFT code (4 atoms): 11 s on 16 vCPUs (Intel Xeon).", "melt, quench and vibrations of the glass with PET-MAD, 6 runs (100 atoms): 1,572 to 2,591 s each on 4 vCPUs (AMD EPYC).", "r²SCAN relaxation of the glass in our DFT code, 6 runs (100 atoms): 212 to 774 s each on 16 vCPUs (AMD EPYC, Intel Xeon).", "levels of the glass in our DFT code, once with HSE06 and twice with dielectric-dependent PBE0, 6 runs (100 atoms): 297 to 565 s each on 16 vCPUs (AMD EPYC, Intel Xeon).", "melt and quench of the insulator on the channel with PET-MAD, 10 runs (277 atoms): 703 to 4,373 s each on 16 vCPUs (AMD EPYC, Intel Xeon).", "r²SCAN relaxation of the stack in our DFT code, 10 runs (367 atoms): 585 to 1,460 s each on 16 vCPUs (AMD EPYC, Intel Xeon)."]}